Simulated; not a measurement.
{"formula": "NdN", "space_group": "Fm-3m", "property": "the band gap in LAK, TASK, mTASK or HLE17, semilocal stand-ins for a hybrid", "method": {"name": "a meta-GGA made for gaps, starting from the crystal as relaxed in r²SCAN", "program": "VASP 6.6.1", "settings": {"functional": "LAK"}, "run_in": "LAK", "in_general": "Each meta-GGA is self-consistent on the ground state's structure and magnetic order, without spin–orbit coupling. Against measured gaps, our mean signed errors for s–p semiconductors and for insulators over 4.5 eV were: TASK +0.1 and −0.5 eV, mTASK +0.4 and +0.5, LAK −0.2 and −2.4, HLE17 −0.3 and −1.7, and r²SCAN −0.6 and −2.5. All were low for oxides with empty d shells, and TASK averaged −0.7 in oxides and fluorides. VASP gives the levels, and our own scripts find the band edges. Any check in GPAW calls Libxc through a wrapper of our own for LAK and HLE17, and makes some of its PAW files afresh.", "caveats": ["Our PAW files hold the 4f electrons of Nd in the core, as those of a trivalent ion, so its 4f moments and levels are left out unless a method treats that shell by name."]}, "values": {"band_gap_in_LAK_in_eV": 0.32, "excess_of_the_least_direct_gap_over_the_band_gap_in_LAK_in_eV": 0.06}, "structure": {"cell": {"a": 5.156}, "sites": [["Nd", "4a", 0, 0, 0], ["N", "4b", 0.5, 0.5, 0.5]], "relaxed_in": "r²SCAN", "starting_structure": "a measured one from the Crystallography Open Database"}, "notes_on_the_results": {"notes": ["Band gap in LAK, by VASP, on the structure that r²SCAN gave: 0.32 eV, indirect, from Γ to X. The least direct gap is 0.38 eV, at X.", "Band gap in r²SCAN itself, by our DFT code in the ground state: 0.12 eV, indirect, from Γ to X."]}, "run_times": {"this_calculation": ["VASP, LAK ground state and band-edge search (2 atoms, 8×8×8 k-mesh): 33 s on 16 vCPUs (AMD EPYC)."]}}